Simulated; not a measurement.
{"formula": "La5Ni", "space_group": "Cmcm", "property": "relaxed structure and formation energy", "method": {"name": "r²SCAN", "program": "dft", "known_error": "On alloys and other crystals with few anions or none in our tests, it missed measured formation enthalpies by 0.05 eV per atom and volumes by 1.5% on average. Its competing phases and elements may have used any of our builds. Put on one zero, their energies agreed within 0.13 meV per atom in nine of ten, but about one magnetic run in fifty ended in another state."}, "notes": ["A learned potential took the relaxation's first steps, and DFT finished it. No distortion of lower symmetry was looked for, except any that an order of spins or orbitals brings, so the crystal may be unstable against one.", "The hull is built from a list of measured and predicted phases of these elements, in the same method. Most of those were relaxed by a learned potential and then loosely by DFT, which in a few left the potential's cell as it was.", "In our tests the cohesive energies of 22 transition metals missed by 0.4 eV per atom on average, and a compound carries its elements' errors in proportion.", "The states at the Fermi level are averaged over about 0.1 eV.", "A label such as La1 counts that element's sites, in the structure's order.", "The formation energy is relative to double hcp La and ferromagnetic fcc Ni.", "Our list of phases has no other structure of this formula, so none was compared."], "caution": "Some of these results are doubtful; see the notes after them.", "structure": {"cell": {"a": 3.767, "b": 19.415, "c": 10.744}, "sites": [["La", "4a", 0, 0, 0], ["La", "4c", 0, 0.3584, 0.25], ["La", "4c", 0, 0.5618, 0.25], ["La", "8f", 0, 0.1872, 0.0667], ["Ni", "4c", 0, 0.7411, 0.25]], "relaxed_in": "r²SCAN", "before_relaxation": {"source": "a calculated one from the Alexandria database", "space_group": "Cmcm", "cell": {"a": 3.753, "b": 19.407, "c": 10.675}, "sites": [["La", "4a", 0, 0, 0], ["La", "4c", 0, 0.3597, 0.25], ["La", "4c", 0, 0.5631, 0.25], ["La", "8f", 0, 0.186, 0.0649], ["Ni", "4c", 0, 0.7423, 0.25]]}}, "values": {"formation_energy_eV_per_atom": -0.042, "energy_above_hull_meV_per_atom": 69, "cohesive_energy_eV_per_atom": 4.09, "band_gap_eV": 0.0, "states_at_fermi_level_per_eV_per_atom": 0.93, "unenhanced_sommerfeld_coefficient_mJ_per_K2_per_mol_of_atoms": 2.19, "density_g_per_cm3": 6.37, "volume_Å3_per_atom": 32.74, "magnetic_order": "antiferromagnetic", "kind_of_order_is_decided_in_this_method": true, "net_moment_μB_per_formula_unit": 0.0, "dimensions_of_bonding": 3, "is_polar": false, "nearest_neighbours_Å": {"La–Ni": 2.92, "La–La": 3.4}, "neighbours": {"La1": "12 La (8 at 3.49 to 3.77 and 4 at 4.28 Å) [cuboctahedron]", "La2": "2 Ni at 2.96 Å (79° apart) and 13 La at 3.77 to 4.28 Å", "La3": "1 Ni at 3.48 Å and 11 La at 3.49 to 3.95 Å [distorted cuboctahedron]", "La4": "3 Ni (2 at 2.92 and 1 at 3.68 Å, the nearest two 80° apart) and 11 La at 3.40 to 3.99 Å", "Ni": "9 La (6 at 2.92 to 2.96 and 3 at 3.48 to 3.68 Å)"}, "shortest_distances_of_other_pairs_Å": {"Ni–Ni": 3.77}, "energy_above_that_mixture_meV_per_atom": 69}, "notes_on_the_results": {"notes": ["Only some starts reach its moments, and DFT often gives such a metal moments that the real one lacks, so this one's may not be real."]}, "run_times": {"relaxation_and_ground_state": ["The learned potential PET-OMat, first guess at the structure, which DFT may not use (12 atoms): 5 s on 4 vCPUs (AMD EPYC).", "r²SCAN single point, 17 runs (12 atoms): from 20 s (80 k-points, light settings) to 5.0 min (80 k-points, spin-polarised, light settings) on 4 vCPUs (Intel Xeon), summing to 35 min.", "r²SCAN single point, 5 runs: from 15 s (12 atoms, 240 k-points) to 3.4 min (12 atoms, 80 k-points, spin-polarised, light settings) on 16 vCPUs, summing to 6.6 min.", "r²SCAN relaxation, 3 runs (12 atoms, spin-polarised): from 73 s (120 k-points, 10 steps) to 4.3 min (240 k-points, 5 steps) on 16 vCPUs, summing to 9.3 min.", "r²SCAN single point with band energies (12 atoms, 240 k-points, bands at 127 k-points, spin-polarised): 5.5 min on 16 vCPUs (Intel Xeon).", "Together these used 8.0 vCPU-hours."]}}